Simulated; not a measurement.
{"formula": "Li2TiGeO5", "space_group": "P4/nmm", "property": "relaxed structure and ground state", "method": {"name": "r²SCAN", "program": "dft", "in_general": "The crystal is relaxed with density functional theory in a plane-wave PAW code, using r²SCAN, a meta-GGA functional, with spin. DFT starts from a learned potential's guess (PET-MAD or PET-OMat) where that lies near the starting structure, and from the starting structure too where the guess goes far. A few collinear magnetic orders are tried wherever a moment survives, and the relaxation keeps the starting symmetry unless such an order lowers it. All this is at 0 K, for perfectly ordered crystals, without zero-point energy, spin–orbit coupling, a Hubbard U or long-range dispersion forces."}, "values": {"volume_Å3_per_atom": 10.73, "density_g_per_cm3": 3.68, "formation_energy_eV_per_atom": -2.53, "cohesive_energy_eV_per_atom": 5.41, "band_gap_eV": 4.11, "least_direct_gap_eV": 4.34, "magnetic_order": "none"}, "structure": {"origin_choice": 2, "cell": {"a": 6.603, "c": 4.432}, "sites": [["Li", "4d", 0, 0, 0], ["Ti", "2c", 0.25, 0.25, 0.3914], ["Ge", "2b", 0.75, 0.25, 0.5], ["O", "2c", 0.25, 0.25, 0.7756], ["O", "8i", 0.25, 0.5367, 0.2662]], "relaxed_in": "r²SCAN", "starting_structure": "a calculated one from the Materials Project", "before_relaxation": {"space_group": "P4/nmm", "origin_choice": 2, "cell": {"a": 6.659, "c": 4.553}, "sites": [["Li", "4d", 0, 0, 0], ["Ti", "2c", 0.25, 0.25, 0.3956], ["Ge", "2b", 0.75, 0.25, 0.5], ["O", "2c", 0.25, 0.25, 0.7726], ["O", "8i", 0.25, 0.5364, 0.2685]]}}, "notes_on_the_results": {"notes": ["Relaxed Li₂TiGeO₅: space group P4/nmm, 18 atoms in the primitive cell, 10.73 Å³ per atom, 3.68 g/cm³", "Neighbours: Li has 6 O (4 at 2.04 and 2 at 2.54 Å) [LiO₆ octahedron, uneven bonds, angles 77 to 103°]. Ti has 5 O (1 at 1.70 and 4 at 1.97 Å) [TiO₅ square pyramid]. Ge has 4 O at 1.75 Å [GeO₄ tetrahedron]. O1 has 1 Ti at 1.70 Å and 4 Li at 2.54 Å. O2 has 1 Ge at 1.75 Å, 1 Ti at 1.97 Å and 2 Li at 2.04 Å. The shortest Li–Ti distance is 2.91 Å, Li–Ge 3.22 Å, Li–Li 3.30 Å and Ti–Ge 3.34 Å.", "Formation energy: −2.530 eV per atom, from bcc Li (space group Im-3m), ω-Ti (space group P6/mmm, lower in r²SCAN than its usual form), Ge (space group Fd-3m) and O₂ molecules.", "Magnetism: no moments survive from a start with parallel spins.", "Band gap (r²SCAN): 4.11 eV, indirect, from Γ to M. The least direct gap is 4.34 eV, at Γ."]}, "run_times": {"this_calculation": ["r²SCAN single point, 2 runs (18 atoms): 12 s (192 k-points) and 15 s (48 k-points, spin-polarised) on 4 vCPUs (Intel Xeon).", "r²SCAN relaxation (18 atoms, 48 k-points, 5 steps): 12 s on 4 vCPUs (Intel Xeon).", "r²SCAN single point with band energies, 3 runs (18 atoms, 48 k-points): from 6 s (bands at 6 k-points) to 14 s (bands at 60 k-points) on 4 vCPUs (Intel Xeon), summing to 29 s.", "Together these used 4.5 vCPU-minutes."]}}